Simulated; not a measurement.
{"formula": "KReCl6", "space_group": "F-43m", "property": "orbital make-up of the electronic states", "method": {"name": "r²SCAN+rVV10, with Löwdin's projections of the states", "program": "our DFT code", "known_error": "In our tests on 61 crystals, our DFT code and VASP agreed within 0.05 eV on a centre and 1 point on a share nine times in ten, but another choice of orbitals often changes a share by 10 to 60% of itself, and typically moves a centre by 0.1 eV, or by 0.3 for an early metal's d and 0.7 for a metal's p."}, "notes": ["Our DFT code projects the states on free atoms' orbitals, made orthogonal by Löwdin's method, and our own script averages over energy, so counts and shares are approximate.", "A shell's centre is the mean energy of the middle 80% of its filled states, over all its element's atoms, and its marks are the means around their 10% and 90% points. Its count includes its share of the bonds, so a formally empty shell has one too.", "Energies are from the Fermi level, and states are counted down to −12 eV, or −17 for K 3p and Cl 3p. A shell may have gaps between its marks, so its centre is a mean and needn't be a level. Weight in a distant band can pull a mark far out, and the centre too.", "Densities of states are of both spins, and are converged to about 5%, except beside narrow peaks and in dips. Those at the Fermi level are averaged over about 0.1 eV, so beside a steep edge they take in its tail.", "The empty d shell of K isn't projected on, though those of Ca, Sr and Ba are. So the other atoms' figures take in part of that weight, and can read up to about a fifth higher than they would beside one of those three.", "The rest of the states lies in shells that aren't named, such as most elements' outer s, or in no orbital, as between the atoms. Most metals' empty p shells aren't projected on, so their neighbours' counts and shares take in part of that weight.", "These states are calculated without spin–orbit coupling, which would split Re 5d.", "The remaining notes are on the crystal's structure and ground state.", "Without a U, r²SCAN+rVV10 can turn an insulating oxide or halide with moments into a metal.", "The magnetic orders were compared without spin–orbit coupling, which is strong on Re, and can change which is lowest.", "r²SCAN+rVV10 can give a metal moments that are too large, or that the real one lacks, and can choose the wrong order."], "caution": "The crystal's structure or ground state is in some doubt; see the notes after the results.", "structure": {"cell": {"a": 9.593}, "sites": [["K", "4a", 0, 0, 0], ["Re", "4c", 0.25, 0.25, 0.25], ["Cl", "24g", 0.0087, 0.25, 0.25]], "relaxed_in": "r²SCAN+rVV10", "starting_structure": "a calculated one, made by putting other elements into a structure from the Materials Project or the Crystallography Open Database and relaxing it with the learned potential PET-OMat"}, "values": {"filled_shells": {"K 3p": {"electrons_per_atom": 6.0, "centre_eV": -12.59, "lower_mark_eV": -12.6, "upper_mark_eV": -12.5}, "Re 5d": {"electrons_per_atom": 4.8, "centre_eV": -3.87, "lower_mark_eV": -5.2, "upper_mark_eV": -0.2}, "Cl 3p": {"electrons_per_atom": 5.3, "centre_eV": -2.78, "lower_mark_eV": -5.0, "upper_mark_eV": -1.3}}, "states_at_the_fermi_level_per_eV_per_atom": 0.6, "mean_states_per_eV_per_atom_in_ranges_from_the_fermi_level": {"−1.5 to 0 eV": 0.5, "−0.3 to 0 eV": 0.64, "0 to 0.3 eV": 0.42, "0 to 1.5 eV": 0.26}, "shares_at_the_fermi_level_percent": {"Re 5d": 50, "Cl 3p": 48, "the rest": 2}, "states_at_the_fermi_level_per_eV_per_atom_of_its_element": {"Re 5d": 2.4, "Cl 3p": 0.39}}, "ground_state": {"method": "r²SCAN+rVV10", "program": "our DFT code", "energy_above_hull_meV_per_atom": 27, "magnetic_order": "ferromagnetic"}, "notes_on_the_results": {"notes": ["Within 1.5 eV of the Fermi level the density of states, per eV and atom and averaged over about 0.1 eV, is highest (1.56) at the lower end of that range. Unaveraged, it is under 0.002, as in a gap or a very light band, from about +0.28 to +1.03 eV.", "The remaining notes are on the crystal's structure and ground state.", "Another structure of this formula, one from OQMD in space group C2/c, lies 27 meV per atom below the crystal.", "The Re ions lie on a symmetry axis and, by a rough count from the net moment, may have their d level partly filled. Uniform strains that split it led to no clearly lower state, but no run started from a Jahn–Teller distortion that alternates from ion to ion. So r²SCAN+rVV10 could have missed a gap that needs such a distortion, or an order of the orbitals or charges."]}, "run_times": {"this_property": ["Our DFT code, r²SCAN+rVV10 single point with density of states (8 atoms, 7×7×7 k-mesh, 12×12×12 k-mesh for the density of states, spin-polarised): 49 s on 16 vCPUs (Intel Xeon)."]}}